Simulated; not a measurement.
{"formula": "Mo3Al8", "space_group": "C2/m", "property": "Seebeck coefficient against doping and temperature", "of": {"carriers": "electrons"}, "method": {"name": "Boltzmann equation at a constant relaxation time, on HSE06's bands with spin–orbit coupling, as our own script fitted them to its levels and r²SCAN's", "program": "The DFT code and BoltzTraP2 26.3.1", "known_error": "In our tests on five undoped semimetals at 300 K, it had the wrong sign in two, and missed the measured coefficients by 8 to 79 μV/K, while it gave another, Fe₂VAl, a false gap of about 1 eV. Our only test on a doped crystal whose bands overlap by over 0.1 eV in r²SCAN was Cu₃SbSe₄, which is really a semiconductor, and there it missed measured coefficients by up to 370 μV/K."}, "notes": ["BoltzTraP2 interpolated the bands from 307 k-points that symmetry leaves distinct, and misses further points near the edges by about 2 meV.", "In an intermetallic compound of a transition metal, HSE06 can make the gap far too wide.", "The undoped values hang on the gap, and the coefficient above all on the assumption that electrons and holes have the same relaxation time.", "Each mass is that of one parabolic band with as many electrons and the same conductivity or Seebeck coefficient. Those are of the electrons alone, and count the undoped crystal's own among them.", "The values without an axis are for grains of all orientations side by side. In so low a symmetry the axes are the conductivity's principal ones, which are found anew at each doping and temperature.", "While one sign of carrier conducts, the coefficient depends on how the relaxation time changes with energy, and not on its length. The second set of values has scattering in proportion to the density of states, which in doped crystals missed measurements by more, nearly always falling short, and sometimes had the wrong sign.", "The highest power factor is sought among the dopings of 10¹⁷ to 10²¹ per cm³ that give the coefficient the carriers' own sign, and leave the Fermi level within 0.5 eV of the gap.", "Doping only moves the Fermi level in the static crystal's bands, which is crude at 10²¹ per cm³. Phonon drag and polarons are left out, and whether the crystal can be so doped or so heated isn't calculated."], "caution": "Some of these results are doubtful; see the notes after them.", "structure": {"cell": {"a": 9.175, "b": 3.632, "c": 10.026, "beta": 100.91}, "sites": [["Mo", "2a", 0, 0, 0], ["Mo", "4i", 0.0947, 0, 0.6595], ["Al", "4i", 0.1865, 0, 0.2777], ["Al", "4i", 0.2724, 0, 0.9098], ["Al", "4i", 0.3681, 0, 0.5417], ["Al", "4i", 0.4603, 0, 0.1795]], "relaxed_in": "r²SCAN", "starting_structure": "a calculated one from the Materials Project"}, "values": {"net_doping_per_cm3": [1e+18, 1e+19, 1e+20, 1e+21], "seebeck_coefficient_microvolt_per_K": {"300 K": [-336, -207, -63, null], "600 K": [-167, -203, -118, null], "900 K": [-137, -148, -149, null]}, "seebeck_coefficient_with_scattering_by_density_of_states_microvolt_per_K": {"300 K": [-211, -99, -31, null], "600 K": [-188, -167, -65, null], "900 K": [-152, -147, -91, null]}, "seebeck_coefficient_by_axis_microvolt_per_K": {"best conducting": {"300 K": [-359, -207, -59, null], "600 K": [-206, -221, -114, null], "900 K": [-160, -166, -147, null]}, "second": {"300 K": [-322, -210, -66, null], "600 K": [-135, -187, -122, null], "900 K": [-125, -137, -151, null]}, "third": {"300 K": [-294, -198, -69, null], "600 K": [-119, -182, -126, null], "900 K": [-100, -117, -153, null]}}, "conductivity_over_relaxation_time_1e18_per_ohm_m_s": {"300 K": [0.13, 1.0, 9.0, null], "600 K": [1.1, 1.5, 8.2, null], "900 K": [3.5, 3.7, 8.0, null]}, "conductivity_over_relaxation_time_by_axis_1e18_per_ohm_m_s": {"best conducting": {"300 K": [0.2, 1.7, 14, null], "600 K": [1.6, 2.3, 13, null], "900 K": [5.0, 5.4, 12, null]}, "second": {"300 K": [0.12, 0.95, 8.6, null], "600 K": [1.1, 1.5, 8.0, null], "900 K": [3.5, 3.7, 7.9, null]}, "third": {"300 K": [0.072, 0.49, 4.4, null], "600 K": [0.56, 0.75, 4.1, null], "900 K": [1.9, 2.0, 4.2, null]}}, "undoped_seebeck_coefficient_microvolt_per_K": {"300 K": -235, "600 K": -159, "900 K": -136}, "undoped_seebeck_coefficient_with_scattering_by_density_of_states_microvolt_per_K": {"300 K": -281, "600 K": -190, "900 K": -153}, "undoped_seebeck_coefficient_by_axis_microvolt_per_K": {"best conducting": {"300 K": -323, "600 K": -201, "900 K": -159}, "second": {"300 K": -157, "600 K": -126, "900 K": -124}, "third": {"300 K": -155, "600 K": -108, "900 K": -98}}, "undoped_conductivity_over_relaxation_time_1e18_per_ohm_m_s": {"300 K": 0.058, "600 K": 1.0, "900 K": 3.4}, "undoped_conductivity_over_relaxation_time_by_axis_1e18_per_ohm_m_s": {"best conducting": {"300 K": 0.081, "600 K": 1.5, "900 K": 4.9}, "second": {"300 K": 0.058, "600 K": 1.0, "900 K": 3.5}, "third": {"300 K": 0.034, "600 K": 0.55, "900 K": 1.9}}, "undoped_carriers_of_each_sign_per_cm3": {"300 K": 4e+17, "600 K": 9e+18, "900 K": 3.6e+19}, "fermi_level_above_the_conduction_band_bottom_eV": {"300 K": [-0.02, 0.04, 0.17, null], "600 K": [-0.02, 0.01, 0.15, null], "900 K": [0.02, 0.03, 0.13, null]}, "conductivity_mass_in_electron_masses": {"300 K": [0.25, 0.27, 0.31, null], "600 K": [0.3, 0.3, 0.34, null], "900 K": [0.36, 0.36, 0.39, null]}, "seebeck_mass_in_electron_masses": {"300 K": [0.41, 0.47, 0.46, null], "600 K": [0.48, 0.48, 0.48, null], "900 K": [0.5, 0.5, 0.51, null]}, "highest_power_factor_over_relaxation_time_1e10_W_per_m_K2_s": {"300 K": 5.2, "600 K": 12, "900 K": 19}, "doping_at_that_power_factor_per_cm3": {"300 K": 3e+19, "600 K": 7e+19, "900 K": 2e+20}, "seebeck_coefficient_at_that_power_factor_microvolt_per_K": {"300 K": -139, "600 K": -142, "900 K": -120}, "gap_of_these_bands_eV": 0.18}, "ground_state": {"method": "r²SCAN", "program": "dft", "energy_above_hull_meV_per_atom": 0, "magnetic_order": "none"}, "notes_on_the_results": {"notes": ["The bands are r²SCAN's, corrected by a fit to HSE06's own levels at 78 k-points. Near the edges the fit misses a point that is left out of it by about 16 meV, on average.", "The bands have a gap of 0.18 eV, against an overlap of 0.12 eV in r²SCAN with spin–orbit coupling.", "Within 0.3 eV of their bottom, the conduction bands have minima at the zone-boundary point k = (1, 0, 0) (one valley) and at the zone-boundary point k = (1, 0, 0) (one valley, 0.04 eV higher). Here k is in the reciprocal axes of the conventional cell. Near the conduction band's bottom the fit misses one of HSE06's own levels by 35 meV, so a valley there may be only the fit's, and the electrons' masses and coefficients may be well off. Valleys with a barrier of under 15 meV between them count as one.", "If the real crystal has a gap, even HSE06 may leave it too narrow or closed, since the structure was relaxed without one, which can move the bonds that set it.", "The undoped crystal's own electrons and holes change the coefficient by 10 μV/K or more up to 10¹⁸ per cm³ at 300 K, up to 10¹⁹ at 600 K and up to 10²⁰ at 900 K, and the second set's often at heavier doping and lower temperature too. Those values hang on the gap, and on giving electrons and holes the same relaxation time.", "A null Seebeck coefficient at one doping is where the Fermi level would lie over 0.5 eV beyond the gap, which wasn't calculated.", "The remaining notes are on the crystal's structure and ground state.", "The ground state's bands, in r²SCAN, touch or overlap only slightly, and that functional can close a real gap."]}, "run_times": {"this_property": ["r²SCAN+SOC single point with band energies, 6 runs (11 atoms, 400 k-points): from 58 s (bands at 132 k-points) to 2.0 min (bands at 82 k-points) on 16 vCPUs, summing to 8.2 min.", "Gaussian-process model of a hybrid's correction to the bands, 4 runs: 2 to 3 s each on 4 vCPUs (AMD EPYC), summing to 9 s.", "HSE06+SOC single point with band energies, 3 runs (11 atoms, 36 k-points, light settings): from 7.8 min (bands at 25 k-points) to 9.4 min (bands at 20 k-points) on 16 vCPUs, summing to 26 min.", "BoltzTraP2, band interpolation and Boltzmann transport (11 atoms, 9 bands, 307 irreducible k-points): 32 s on 4 vCPUs (AMD EPYC).", "BoltzTraP2, band interpolation and search for valleys (11 atoms, 9 bands, 307 irreducible k-points): 22 s on 4 vCPUs (AMD EPYC).", "Together these used 9.2 vCPU-hours."]}}